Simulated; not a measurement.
{"series": "The residual resistivity of Al (fcc) with Ta on sites of Al", "what_changes": "their number", "about": "These values are gathered from the members' own records, and the series may have further members that aren't given here. A pair of members is compared in the methods that have both. The methods disagree on it if two put it in opposite orders, each by more than any stated margin, and it's otherwise too close to tell if one is within that margin. Signs are counted likewise. A percentage is null where the mean size is within the margin. Agreement between methods doesn't show that they're right.", "quantities": [{"quantity": "the residual resistivity, in µΩ·cm", "methods_and_checks": ["The Kubo–Greenwood formula on plane-wave DFT in VASP, with our own extrapolation from an added scattering rate η to none, in three random supercells of about 200 sites, with their atoms at rest after relaxations by a learned potential and then PBEsol. The cells' scatter leaves a value unsure by several per cent or more, in all the methods alike, so close members' order is unsure. We didn't calculate whether a crystal would hold so much disorder. We compared about 680 of our results with about 3 defects for each 100 sites, in PBEsol, with the dilute limit by another method and program, which they needn't match exactly. In hosts with ample carriers, about 530 defects with no spin gave a median of 0.99 times that limit, with four fifths between 0.78 and 1.22 times, and all between 0.3 and 2.5. Another 70 weak scatterers, whose limit is under 5 µΩ·cm, gave 0.8 to 2.3 times, and 34 that were run with spin 0.2 to 1.9. In semimetals and other hosts with few carriers, 46 gave 0.1 to 3.3 times. That leaves out the cases that we call unresolved and ten whose guests lay in another place, and no larger amount was compared. The functionals share these errors, so their spread is no bound on them. This method narrowly passed its lab check on crystals. r²SCAN (or PBEsol, for three with moments) was off by a factor of 1.32 on average, where our limit for passing is 1.35, against the measured residual resistivities of 21 crystals with 2 to 26% of vacancies or solutes. It gave 0.6 to 1.3 times the measured value, but 3.5 times for one nitride whose perfect crystal is unstable. It put in the right order all ten pairs that differ only in amount, and whose measured values differ by over 20%. None had interstitials or exchanged atoms, and none was of NiAl, TiN, Ru, Mo, Rh or Ir."], "members": [{"member": "2.9 for each 100 of all its sites", "r²SCAN": 17.6, "PBEsol": 17.0, "LDA": 16.9}, {"member": "5.8 for each 100 of all its sites", "r²SCAN": 40.6, "PBEsol": 39.2, "LDA": 39.0}, {"member": "12.0 for each 100 of all its sites", "r²SCAN": 75.0, "PBEsol": 72.7, "LDA": 72.5}], "agreement": {"margin": 2.0, "all methods": {"on_each_member's_sign": {"agree": 3, "disagree": 0}, "on_each_pair's_order": {"agree": 3, "disagree": 0}}, "PBEsol against r²SCAN": {"on_each_member's_sign": {"agree": 3, "disagree": 0}, "on_each_pair's_order": {"agree": 3, "disagree": 0}, "mean_difference": -1.43, "mean_absolute_difference_as_percent_of_the_mean_size": 3.2, "mean_absolute_difference_in_changes_between_members_as_percent_of_their_mean_size": 3.0}, "LDA against r²SCAN": {"on_each_member's_sign": {"agree": 3, "disagree": 0}, "on_each_pair's_order": {"agree": 3, "disagree": 0}, "mean_difference": -1.6, "mean_absolute_difference_as_percent_of_the_mean_size": 3.6, "mean_absolute_difference_in_changes_between_members_as_percent_of_their_mean_size": 3.1}}}]}